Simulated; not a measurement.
{"formula": "Cs2NaAlBr6", "space_group": "P-3m1", "property": "refractive index and optical absorption", "method": {"name": "r²SCAN+rVV10 by independent particles, moved to HSE06's gap, without excitons, local fields, phonons or spin–orbit coupling", "program": "dft", "known_error": "In our tests on 54 crystals with direct gaps over 1.2 eV, it missed the refractive index measured below the gap by 3% on average, while Abbe numbers were about a quarter too high, and absorption near the edge was often only half the measured."}, "notes": ["The onsets rest on HSE06's gap, which is too narrow in such halides, and leave out excitons, which lower a real edge and so take back part of that error. In our tests on five, that gap lay from 1.5 eV under the measured edge of absorption to 0.3 above it.", "The remaining notes are on the crystal's structure and ground state.", "The gap of a halide in r²SCAN+rVV10 is typically 25 to 35% too narrow, by our tests."], "values": {"refractive_index_at_long_wavelengths": 1.78, "electronic_permittivity": 3.15, "refractive_index_at_589_nm": 1.81, "refractive_index_at_589_nm_by_polarisation": {"across c": 1.81, "along c": 1.8}, "birefringence_at_long_wavelengths": 0.009, "birefringence_at_589_nm": 0.011, "abbe_number": 35, "onset_of_direct_absorption_at_1_per_μm_eV": 4.75, "onset_above_band_gap_eV": 0.32, "onset_of_direct_absorption_at_10_per_μm_eV": 5.74, "direct_absorption_at_589_nm_per_μm": 0, "efficiency_of_an_ideal_solar_cell_0.5_μm_thick_by_direct_absorption_percent": 0.0}, "structure": {"cell": {"a": 7.492, "c": 6.697}, "sites": [["Cs", "2d", "1/3", "2/3", 0.2563], ["Na", "1a", 0, 0, 0], ["Al", "1b", 0, 0, 0.5], ["Br", "6i", 0.1606, 0.8394, 0.7143]], "relaxed_in": "r²SCAN+rVV10", "starting_structure": "a calculated one from the Alexandria database"}, "ground_state": {"method": "r²SCAN+rVV10", "program": "dft", "energy_above_hull_meV_per_atom": 26, "magnetic_order": "none"}, "notes_on_the_results": {"notes": ["Every transition is moved up by 0.60 eV, which makes the least direct gap 4.42 eV, as in HSE06. That is also its band gap.", "The transition across r²SCAN+rVV10's least direct gap, at Γ, is forbidden or nearly so: its Kane energy 2|p|²/m is under 0.01 eV. The first transition at that point whose mean Kane energy is 1 eV or more lies 0.31 eV higher.", "Direct absorption that is under 1 per μm, but can still matter in a thick piece, begins at the least direct gap of 4.42 eV.", "Some polarisation reaches 1 per μm at 4.73 eV, and at 4.97 eV all of them do, a spread of 0.24 eV. By axis, it is first reached at 4.73 eV across c and 4.97 eV along c.", "Up to 11 eV, the mean ε₂, smoothed by 0.1 eV, has peaks of 0.70 at 5.8 eV, 7.1 at 8.1 eV and 4.3 at 9.7 eV."]}, "run_times": {"this_property": ["HSE06 single point with band energies (10 atoms, 18 k-points, bands at 2 k-points): 18 s on 16 vCPUs (Intel Xeon).", "r²SCAN+rVV10 single point with independent-particle optics (10 atoms, 80 k-points, 93 bands, k·p interpolation between the k-points): 67 s on 4 vCPUs (Intel Xeon).", "r²SCAN+rVV10 single point with independent-particle optics (10 atoms, 80 k-points, 1 k-point for the optics, 27 empty bands): 40 s on 4 vCPUs (Intel Xeon).", "Together these used 12 vCPU-minutes."]}}